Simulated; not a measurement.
{"formula": "Y4Hf3O12", "space_group": "P-1", "property": "point defect", "of": {"defect": "interstitial Hf"}, "method": {"name": "HSE06 supercell at one k-point, with the atoms held where r²SCAN left them after a search in PBEsol, and corrected for its size", "program": "VASP 6.6.1, with our DFT code for the band gap and the permittivities, and pydefect 0.10.1 for the correction"}, "notes": ["Charges from +4 to −2 were calculated, in a supercell of 114 atoms whose images lie 9.7 Å apart. There, at one mean-value k-point, away from Γ, VASP relaxed 19 defect structures with PBEsol, and then, with r²SCAN, the best at each charge that the defect held. A relaxation stops, often at its first step in the second functional, once it is predicted to gain under 4 meV more in the first or 8 meV in the second, and that gain is counted. One that runs out of steps may have up to 50 meV left. The size correction (after Kumagai and Oba) uses a static permittivity of 17 to 21 by axis.", "VASP then ran HSE06 on six of the defect's structures and on the perfect cell, with the atoms held. Those are the states that were stable in r²SCAN or might become so, with any other spin that lay lowest in PBEsol but that neither of the two could hold, and the hybrid hasn't tested any other charge. The valence-band top is the perfect cell's highest level, moved by r²SCAN's step from its k-point to the true top, and the gap of 6.1 eV is HSE06's by our DFT code. These values leave out spin–orbit coupling, which hardly changes the ground state's gap.", "Where Hf has a partly filled d or f shell, its levels are less sure, since its structures and spins come from semilocal functionals, and a hybrid too can misplace such a shell.", "Each charge's spin was chosen at a k-point that splits degenerate levels, and in PBEsol unless another came close there, so a higher one may be the true one. Only its likeliest places were calculated, so a lower one may have been missed. Only the nearest neighbours are listed, so longer bonds may be left out.", "The remaining notes are on the crystal's structure and ground state.", "The gap in r²SCAN is typically 20 to 30% too narrow, by our tests."], "caution": "Some of these results are doubtful; see the notes after them.", "structure": {"cell": {"a": 6.336, "b": 6.432, "c": 12.714, "alpha": 99.26, "beta": 99.21, "gamma": 99.31}, "sites": [["Y", "2i", 0.1139, 0.1332, 0.4016], ["Y", "2i", 0.1909, 0.3888, 0.6822], ["Y", "2i", 0.2045, 0.3902, 0.1815], ["Y", "2i", 0.358, 0.6951, 0.9483], ["Hf", "2i", 0.1073, 0.1426, 0.9055], ["Hf", "2i", 0.3525, 0.6708, 0.4476], ["Hf", "2i", 0.4911, 0.9929, 0.7467], ["O", "2i", 0.0647, 0.8337, 0.9622], ["O", "2i", 0.0698, 0.4129, 0.8426], ["O", "2i", 0.0916, 0.8182, 0.4615], ["O", "2i", 0.0952, 0.4338, 0.343], ["O", "2i", 0.1796, 0.0545, 0.7165], ["O", "2i", 0.1851, 0.0328, 0.2039], ["O", "2i", 0.3132, 0.402, 0.028], ["O", "2i", 0.3287, 0.423, 0.534], ["O", "2i", 0.4223, 0.076, 0.9046], ["O", "2i", 0.4263, 0.7005, 0.2944], ["O", "2i", 0.4273, 0.6835, 0.7783], ["O", "2i", 0.476, 0.1161, 0.4106]], "relaxed_in": "r²SCAN", "starting_structure": "a guess, made by putting other elements into another crystal's structure, and relaxing or resizing it with learned potentials"}, "values": {"host_band_gap_eV": 6.12, "stable_charges": null, "transition_levels": [{"charges": "+4/+2", "above_valence_band_eV": 4.42, "below_conduction_band_eV": 1.7}, {"charges": "+2/+1", "above_valence_band_eV": 4.91, "below_conduction_band_eV": 1.21}, {"charges": "+1/-1", "above_valence_band_eV": null, "below_conduction_band_eV": null}]}, "ground_state": {"method": "r²SCAN", "program": "our DFT code", "energy_above_hull_meV_per_atom": 10, "magnetic_order": "none"}, "notes_on_the_results": {"notes": ["At a charge of 0 it was run only without spin, between two states that have spin. So a lower state there may have been missed, and the level that skips it isn't settled.", "As the Fermi level rises through the gap, the defect's charge seems to go from +4 to +2, then +1, then −1. (+4/+2) lies 4.42 eV above the valence-band top and 1.70 eV below the conduction-band bottom. It takes more than one electron at once, but there the charge +3 lies 0.03 eV higher, so near that a negative U isn't shown. (+2/+1) lies 4.91 eV above the valence-band top and 1.21 eV below the conduction-band bottom. (+1/−1) isn't settled, and came out 5.23 eV above the valence-band top and 0.89 eV below the conduction-band bottom. It takes more than one electron at once, but there the charge 0 lies 0.01 eV higher, so near that a negative U isn't shown.", "Counting from the valence-band top, the study from r²SCAN's energies, in the same gap, has (+4/+2) at 4.33 eV; (+2/+1) at 4.81 eV; (+1/0) at 5.11 eV; (0/−1) at 5.22 eV.", "At a charge of +4, it has 6 O at 2.04 Å. At a charge of +2, it has 6 O at 2.04 to 2.20 Å. At a charge of +1, with one unpaired electron and 52% of the atoms' spin on one Hf, it has 6 O at 2.11 to 2.25 Å. At a charge of −1, with three unpaired electrons and 38% of the atoms' spin on one Hf, it has 6 O at 2.19 to 2.28 Å.", "In r²SCAN another spin lay about as low at a charge of −1. The hybrid may not have been run with that spin, so such a charge may be more stable than it seems here.", "HSE06 often makes so wide a gap too narrow, by a few tenths of an eV or, in the widest, by over 2 eV, so levels may lie further from one edge or both than is given, and one just inside the true gap may be missed.", "The remaining notes are on the crystal's structure and ground state.", "The crystal lies 10 meV per atom above another structure of this formula, one from our own calculations in space group P-1 too but with its atoms arranged differently."], "on_the_method": {"known_error": "This sort of defect wasn't checked systematically, but donors' levels deeper than 0.1 eV were 0.3 eV from measured ones on average, and anion vacancies' 0.5 eV."}}, "run_times": {"this_property": ["Our DFT code, r²SCAN single point (38 atoms, 24 k-points): 10 s on 16 vCPUs (AMD EPYC).", "Our DFT code, HSE06 single point with band energies (38 atoms, 12 k-points, bands at 6 k-points): 7.8 min on 16 vCPUs (AMD EPYC).", "Our DFT code, r²SCAN single point with band energies (38 atoms, 50 k-points, bands at 4 k-points): 20 s on 16 vCPUs (Intel Xeon).", "Our DFT code, r²SCAN DFPT Γ-point phonons, permittivity and Born charges with their ground state (38 atoms, 24 k-points, further k-points of its own for the field's response): 3.6 min on 16 vCPUs (AMD EPYC).", "pydefect, finite-size charge corrections, 28 runs: 2 to 3 s each on 4 vCPUs (AMD EPYC), summing to 71 s.", "Its runs, timed or not, include those on the perfect crystal, and the semilocal search for the defect's structures."]}}